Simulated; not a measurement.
{"formula": "C11H11N5O4", "space_group": "P-1", "property": "band gap under pressure", "method": {"name": "r²SCAN+rVV10, from cells of slightly less and more volume with the shape and atoms relaxed, at 0 K", "program": "dft", "known_error": "In our tests of r²SCAN on nine mostly stiff crystals without moments, the gap's dE/d ln V was on average 1.0 eV from the measured one and its dE/dP 7 meV per GPa, though a soft crystal's error per GPa can be many times that."}, "notes": ["Its molecules, chains or layers are only weakly bound to one another, so the modulus, and any slope per GPa, is rough.", "The remaining notes are on the crystal's structure and ground state.", "In a crystal of molecules, the gap in r²SCAN+rVV10 was typically 35 to 45% narrower than by G₀W₀ in our tests."], "structure": {"cell": {"a": 4.155, "b": 10.472, "c": 13.543, "alpha": 77.57, "beta": 84.19, "gamma": 83.8}, "sites": [["C", "2i", 0.025, 0.125, 0.3222], ["C", "2i", 0.0237, 0.6795, 0.5652], ["C", "2i", 0.1474, 0.1999, 0.4693], ["C", "2i", 0.1487, 0.6412, 0.2179], ["C", "2i", 0.1228, 0.2926, 0.9268], ["C", "2i", 0.1735, 0.103, 0.4122], ["C", "2i", 0.1442, 0.7536, 0.713], ["C", "2i", 0.1736, 0.869, 0.1266], ["C", "2i", 0.1672, 0.6556, 0.6563], ["C", "2i", 0.2603, 0.7641, 0.2104], ["C", "2i", 0.3028, 0.7309, 0.808], ["H", "2i", 0.0503, 0.0494, 0.2778], ["H", "2i", 0.0484, 0.6048, 0.52], ["H", "2i", 0.0961, 0.0995, 0.9978], ["H", "2i", 0.2134, 0.564, 0.282], ["H", "2i", 0.2591, 0.1826, 0.5405], ["H", "2i", 0.2426, 0.5339, 0.848], ["H", "2i", 0.3089, 0.0093, 0.4377], ["H", "2i", 0.3046, 0.5622, 0.6816], ["H", "2i", 0.3934, 0.922, 0.7976], ["H", "2i", 0.4819, 0.5966, 0.9234], ["H", "2i", 0.5114, 0.811, 0.9051], ["O", "2i", 0.2508, 0.9829, 0.1068], ["O", "2i", 0.299, 0.313, 0.9892], ["O", "2i", 0.4419, 0.1117, 0.7182], ["O", "2i", 0.4669, 0.3171, 0.6481], ["N", "2i", 0.0197, 0.1699, 0.9368], ["N", "2i", 0.0325, 0.389, 0.8465], ["N", "2i", 0.3621, 0.61, 0.8598], ["N", "2i", 0.3893, 0.8307, 0.8413], ["N", "2i", 0.4587, 0.7796, 0.2851]], "relaxed_in": "r²SCAN+rVV10", "starting_structure": "a measured one from the Crystallography Open Database"}, "values": {"gap_slope_with_pressure_meV_per_GPa": -132, "gap_slope_with_log_volume_eV": 1.73, "least_direct_gap_slope_with_log_volume_eV": 1.67, "hydrostatic_bulk_modulus_GPa": 13.2}, "ground_state": {"method": "r²SCAN+rVV10", "program": "dft", "energy_above_hull_meV_per_atom": 255, "band_gap_eV": 2.71, "magnetic_order": "none"}, "notes_on_the_results": {"notes": ["With 2% less and more volume (steps of 0.02 in ln V), and the shape and atoms relaxed, the pressure changes by +0.29 and −0.24 GPa, which is a bulk modulus of 13.2 GPa. Each 1% of volume changes a by 0.20%, b by 0.23% and c by 0.49%, and the angles too.", "The r²SCAN+rVV10 gap changes by −37 meV when squeezed and by +32 meV when stretched, so dE/d ln V is 1.73 eV and dE/dP is −131.6 meV per GPa.", "The least direct gap changes by −35 meV when squeezed and by +31 meV when stretched, so its dE/d ln V is 1.67 eV and its dE/dP is −126.8 meV per GPa.", "The remaining notes are on the crystal's structure and ground state.", "Its volume ends 7% smaller than in the measured structure from which it began. The calculation leaves out thermal and zero-point expansion."]}, "run_times": {"this_property": ["r²SCAN+rVV10 relaxation in a fixed cell, 11 runs (62 atoms, 80 k-points): from 16 s (1 step) to 2.5 min (9 steps) on 16 vCPUs, summing to 17 min.", "r²SCAN+rVV10 single point with band energies, 3 runs (62 atoms, 20 k-points, bands at 63 k-points): 25 to 33 s each on 16 vCPUs (Intel Xeon), summing to 86 s.", "Together these used 4.8 vCPU-hours."]}}